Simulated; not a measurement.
{"formula": "Mg2Rh5Ge", "space_group": "Pbam", "property": "relaxed structure and formation energy", "method": {"name": "r²SCAN", "program": "dft", "known_error": "On alloys and other crystals with few anions or none in our tests, it missed measured formation enthalpies by 0.05 eV per atom and volumes by 1.5% on average. Its competing phases and elements may have used any of our builds. Put on one zero, their energies agreed within 0.13 meV per atom in nine of ten, but about one magnetic run in fifty ended in another state."}, "notes": ["A learned potential took the relaxation's first steps, and DFT finished it. No distortion of lower symmetry was looked for, except any that an order of spins or orbitals brings, so the crystal may be unstable against one.", "The hull is built from a list of measured and predicted phases of these elements, in the same method. Most of those were relaxed by a learned potential and then loosely by DFT, which in a few left the potential's cell as it was.", "In our tests the cohesive energies of 22 transition metals missed by 0.4 eV per atom on average, and a compound carries its elements' errors in proportion.", "The states at the Fermi level are averaged over about 0.1 eV.", "A label such as Rh1 counts that element's sites, in the structure's order.", "The formation energy is relative to hcp Mg, fcc Rh and diamond Ge.", "Our list of phases has no other structure of this formula, so none was compared."], "structure": {"cell": {"a": 5.297, "b": 10.227, "c": 4.168}, "sites": [["Mg", "4g", 0.1497, 0.1354, 0], ["Rh", "2b", 0, 0, 0.5], ["Rh", "4g", 0.1631, 0.3901, 0], ["Rh", "4h", 0.1178, 0.7376, 0.5], ["Ge", "2d", 0, 0.5, 0.5]], "relaxed_in": "r²SCAN", "before_relaxation": {"source": "a calculated one from the Alexandria database", "space_group": "Pbam", "cell": {"a": 5.351, "b": 10.335, "c": 4.206}, "sites": [["Mg", "4g", 0.1498, 0.1357, 0], ["Rh", "2b", 0, 0, 0.5], ["Rh", "4g", 0.1636, 0.3902, 0], ["Rh", "4h", 0.1173, 0.7377, 0.5], ["Ge", "2d", 0, 0.5, 0.5]]}}, "values": {"formation_energy_eV_per_atom": -0.422, "energy_above_hull_meV_per_atom": 72, "cohesive_energy_eV_per_atom": 4.74, "band_gap_eV": 0.0, "states_at_fermi_level_per_eV_per_atom": 0.72, "unenhanced_sommerfeld_coefficient_mJ_per_K2_per_mol_of_atoms": 1.69, "density_g_per_cm3": 9.35, "volume_Å3_per_atom": 14.11, "magnetic_order": "none", "dimensions_of_bonding": 3, "is_polar": false, "nearest_neighbours_Å": {"Rh–Ge": 2.51, "Mg–Rh": 2.59}, "neighbours": {"Mg": "10 Rh at 2.59 to 2.83 Å", "Rh1": "4 Mg at 2.62 Å, 2 Ge at 2.65 Å and 6 Rh (2 at 2.76 and 4 at 2.96 Å)", "Rh2": "2 Ge at 2.52 Å, 4 Mg at 2.59 to 2.73 Å and 7 Rh at 2.84 to 2.96 Å", "Rh3": "1 Ge at 2.51 Å, 4 Mg (2 at 2.64 and 2 at 2.83 Å) and 7 Rh at 2.66 to 2.87 Å", "Ge": "8 Rh (2 at 2.51, 4 at 2.52 and 2 at 2.65 Å) [cube]"}, "shortest_distances_of_other_pairs_Å": {"Mg–Ge": 3.12, "Mg–Mg": 3.19}, "lowest_mixture_of_other_formulas": [{"formula": "Mg2Rh3Ge", "space_group": "P-3m1", "share_of_atoms": 0.75, "formation_energy_eV_per_atom": -0.659, "structure_is_from": "OQMD"}, {"formula": "Rh", "share_of_atoms": 0.25}], "energy_above_that_mixture_meV_per_atom": 72}, "notes_on_the_results": {"notes": ["No lower state came from starting with parallel or opposed spins."]}, "run_times": {"relaxation_and_ground_state": ["The learned potential PET-MAD, first guess at the structure, which DFT may not use (16 atoms): 10 s on 4 vCPUs (AMD EPYC).", "r²SCAN single point, 2 runs (16 atoms): 33 s (48 k-points, spin-polarised) and 33 s (168 k-points, light settings) on 4 vCPUs (Intel Xeon).", "r²SCAN single point, 11 runs (16 atoms): from 6 s to 33 s (both of those: 168 k-points, spin-polarised, light settings) on 16 vCPUs, summing to 3.2 min.", "r²SCAN relaxation (16 atoms, 180 k-points, 5 steps): 17 s on 16 vCPUs (Intel Xeon).", "r²SCAN single point with band energies (16 atoms, 210 k-points, bands at 197 k-points): 11 s on 16 vCPUs (AMD EPYC).", "Together these used 64 vCPU-minutes."]}}